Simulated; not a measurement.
{"formula": "Pu(HF2)F3", "space_group": "C2/c", "property": "refractive index and optical absorption", "method": {"name": "r²SCAN+rVV10 by independent particles, moved to HSE06's gap, without excitons, local fields, phonons or spin–orbit coupling", "program": "dft", "known_error": "We have no test on magnets, and in our tests on 54 other crystals with direct gaps over 1.2 eV, it missed the refractive index measured below the gap by 3% on average."}, "notes": ["Spin–orbit coupling, which is left out, splits a partly filled f shell, and may change the gap and this spectrum markedly.", "The onsets share the error of HSE06's gap. We have no test on such magnets, and in our tests on four magnetic dioxides of actinides HSE06 missed the measured gap by 0.3 eV on average.", "Coordinates of k are in the reciprocal axes of the conventional cell.", "The remaining notes are on the crystal's structure and ground state.", "A partly filled 5f shell has several states in r²SCAN, and a calculation can end in one that is up to 0.1 eV per atom above the lowest, with another gap and another ranking of the magnetic orders.", "r²SCAN puts the filled 5f levels of plutonium too high and the empty ones too low, so the real gap may be much wider than r²SCAN's, as it was by 1.5 to 2 eV in our tests of three dioxides.", "r²SCAN+rVV10 can choose the wrong magnetic order, or give one to a crystal that really has none."], "caution": "Some of these results are doubtful; see the notes after them.", "structure": {"cell": {"a": 7.234, "b": 6.722, "c": 8.554, "beta": 111.32}, "sites": [["Pu", "4c", 0.25, 0.25, 0], ["H", "4e", 0, 0.1626, 0.25], ["F", "4e", 0, 0.7617, 0.25], ["F", "8f", 0.0851, 0.1522, 0.1623], ["F", "8f", 0.1856, 0.4552, 0.5068]], "relaxed_in": "r²SCAN+rVV10", "starting_structure": "a calculated one from the Alexandria database"}, "values": {"refractive_index_at_long_wavelengths": 1.54, "electronic_permittivity": 2.36, "refractive_index_at_589_nm": 1.55, "refractive_index_at_589_nm_by_polarisation": {"at 32° from a": 1.49, "at 11° from c": 1.54, "along b": 1.62}, "birefringence_at_long_wavelengths": 0.119, "birefringence_at_589_nm": 0.126, "abbe_number": 62, "onset_of_direct_absorption_at_1_per_μm_eV": 4.56, "onset_above_band_gap_eV": 0.64, "onset_of_direct_absorption_at_10_per_μm_eV": 6.88, "direct_absorption_at_589_nm_per_μm": 0, "efficiency_of_an_ideal_solar_cell_0.5_μm_thick_by_direct_absorption_percent": 0.0}, "ground_state": {"method": "r²SCAN+rVV10", "program": "dft", "energy_above_hull_meV_per_atom": 145, "magnetic_order": "antiferromagnetic"}, "notes_on_the_results": {"notes": ["Every transition is moved up by 2.44 eV, which makes the least direct gap 3.94 eV, as in HSE06. The band gap in HSE06 is 3.92 eV, and without phonons nothing is absorbed between the two.", "The transition across r²SCAN+rVV10's least direct gap, at the zone-boundary point k = (0, 0, 0.5), is forbidden or nearly so: its Kane energy 2|p|²/m is under 0.01 eV. No transition at that point up to 3.0 eV higher has a mean Kane energy of 1 eV.", "Direct absorption that is under 1 per μm, but can still matter in a thick piece, begins at the least direct gap of 3.94 eV.", "Some polarisation reaches 1 per μm at 4.18 eV, and each has done so by 5.53 eV. But they don't all reach it at once until 6.63 eV.", "Up to 11 eV, the mean ε₂, smoothed by 0.1 eV, has peaks of 0.79 at 7.0 eV and 2.6 at 9.2 eV.", "The shift exceeds the gap that it corrects, so the strength of the absorption near the edge is uncertain. Where that absorption is strong, the index is uncertain too, even at long wavelengths. In a magnet one shift for all transitions is crude, and those within an ion's own shell, which colour many such crystals, are missing. Local fields would lower the index and the absorption most for light polarised perpendicular to its layers. In our tests on four layered semiconductors, that index less the one within the layers was 0.2 to 0.6 too high, so a large birefringence may be half the real one, and a small one many times too small or of the wrong sign. With Pu, spin–orbit coupling could lower the edge by anything from almost nothing to about 1.2 eV, and no value from this spectrum is corrected for that. If p, d or f levels of Pu form a band edge, spin–orbit coupling mixes them, which can brighten a weak or forbidden transition, though not one that parity forbids, and can shrink the spread between polarisations. r²SCAN+rVV10 misplaces the f levels of Pu, so the transitions from or to them are unreliable.", "The remaining notes are on the crystal's structure and ground state.", "Started from a learned potential's guess instead, DFT relaxes the crystal into another form, with space group C2/m and 10.84 Å³ per atom, which is 80 meV per atom lower, and which the energy above the hull doesn't count.", "The ground state's moments on plutonium are the spins alone, without the orbital moments that spin–orbit coupling brings. The real moments on plutonium, and their order, may be quite different, or they may vanish."]}, "run_times": {"this_property": ["HSE06 single point with band energies, 2 runs (14 atoms, 45 k-points, spin-polarised): 5.4 min (bands at 7 k-points) and 7.8 min (bands at 5 k-points) on 16 vCPUs (Intel Xeon).", "PBEsol+U single point, 2 runs (14 atoms, 18 k-points, spin-polarised): 13 to 20 s each on 4 vCPUs (Intel Xeon).", "PBEsol+U search for the lowest filling of the orbitals (14 atoms, 18 k-points, spin-polarised, light settings): 45 s on 4 vCPUs (Intel Xeon).", "r²SCAN+rVV10 single point with independent-particle optics, 2 runs (14 atoms, 243 k-points, spin-polarised): 3.3 min (1 k-point for the optics, 45 empty bands) and 11 min (67 empty bands, k·p interpolation between the k-points) on 16 vCPUs (Intel Xeon).", "Together these used 7.4 vCPU-hours."]}}